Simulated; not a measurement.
{"formula": "Na6AuBr8", "space_group": "I4/mmm", "property": "Bader charges", "method": {"name": "r²SCAN+rVV10, with Bader's analysis of the density", "program": "our DFT code", "known_error": "In our tests on over 100 crystals, our DFT code's and VASP's mean charges of an element differed by 0.01 e in the median, and by about 0.3 e at most, in perchlorates, where our DFT code's match a calculation with all the electrons."}, "notes": ["Sites are numbered by element in the order of the structure's list, and are given only where an element's atoms differ by 0.05 e or more.", "A Bader charge is not an oxidation state: in a salt it's usually smaller, and in an alloy it also counts how the atoms share the space.", "Our own script averages the atoms' charges, and gives any maximum of the density on a bond between two like atoms of a non-metal or metalloid to those atoms.", "The values leave out spin–orbit coupling.", "The remaining notes are on the crystal's structure and ground state.", "Without a U, the gap in r²SCAN+rVV10 of a compound with moments on an open d shell can be several times too narrow.", "r²SCAN+rVV10 can choose the wrong magnetic order, or give one to a crystal that really has none."], "structure": {"cell": {"a": 8.216, "c": 11.886}, "sites": [["Na", "4c", 0, 0.5, 0], ["Na", "8f", 0.25, 0.25, 0.25], ["Au", "2a", 0, 0, 0], ["Br", "4d", 0, 0.5, 0.25], ["Br", "4e", 0, 0, 0.2785], ["Br", "8h", 0.2245, 0.2245, 0]], "relaxed_in": "r²SCAN+rVV10", "starting_structure": "a calculated one from the Alexandria database"}, "values": {"mean_charges_e": {"Na": 0.87, "Au": 0.48, "Br": -0.71}, "charges_of_unlike_sites_e": {"Br1": -0.87, "Br2": -0.82, "Br3": -0.58}, "mean_basin_volumes_Å3": {"Na": 9.4, "Au": 21.9, "Br": 40.1}}, "ground_state": {"method": "r²SCAN+rVV10", "program": "our DFT code", "energy_above_hull_meV_per_atom": 39, "magnetic_order": "antiferromagnetic"}, "notes_on_the_results": {"notes": ["The remaining notes are on the crystal's structure and ground state.", "The crystal's relaxation began in space group Fm-3m with 15 atoms in the primitive cell, and didn't keep that symmetry."]}, "run_times": {"this_property": ["Our DFT code, r²SCAN+rVV10 single point with Bader charges (30 atoms, 72 k-points, spin-polarised): 77 s on 16 vCPUs (Intel Xeon)."]}}